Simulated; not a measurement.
{"formula": "Fe3B7O14", "space_group": "Cc", "property": "lattice thermal conductivity", "of": {"temperature_K": 600}, "method": {"name": "the phonons' Boltzmann equation with three-phonon, four-phonon and isotope scattering but none by spins, and wave-like tunnelling between branches, on forces from r²SCAN+U", "program": "The DFT code, phono3py 4.13 and FourPhonon 1.3, with our own scripts for the force constants", "known_error": "In our test of r²SCAN near 300 K on 44 crystals that are bonded in three dimensions, it lay typically 13% above single crystals' measured values and 50% above polycrystals', and one in ten was off by a factor of 2. None of those was a metal or a magnet, or held hydrogen."}, "notes": ["The crystal is taken as perfectly ordered, and any mixing of its elements on one kind of site, as in a solid solution, would usually lower the conductivity, and greatly if their masses differ widely.", "The conductivity is a mean over directions, for the perfect lattice as it is at 0 K, whether or not that survives to this temperature.", "The force constants were fitted to the forces in 142 randomly displaced supercells, with Born charges found by perturbation theory with PBEsol+U, on the crystal as relaxed in that, with a U of 3.5 eV on Fe.", "The forces are those of the ferrimagnetic state that was calculated, at 0 K. Heat that the spins carry is left out, and so is their scattering of phonons. That scattering would lower the lattice's part, above all where the spins are disordered. In our test at 300 K, MnF₂, MnO and MnTe, and NiO and Fe₂O₃ with a U, came out at 0.7 to 1.4 times their measured conductivities, but Cr₂O₃ at 3.4 times.", "The strongest bonds set the cubic forces' share, which says little of a loosely held atom.", "The carriers' medians are weighted by the heat that each mode carries, and that of the free path needn't be the product of the other two. These medians follow whichever modes still carry the heat, so more scattering can raise them.", "Branches are counted from the lowest at each wavevector.", "The phonons' mesh has 150 wavevectors, and a listed mode's share of the heat is that of all its equivalent wavevectors together. The modes nearest Γ also stand for the longer waves that the mesh misses, so their shares, and those of the lowest frequencies, depend on the mesh.", "Tunnelling between branches is in the conductivity, and is left out of the shares of the heat and of the medians.", "An element's sites are numbered in the order in which the structure lists them.", "The heat capacity and the diffusivity too are the vibrations' alone.", "Wavevectors q are in the reciprocal axes of the conventional cell.", "The remaining notes are on the crystal's structure and ground state.", "In our tests on oxides, the gap in r²SCAN with a U missed measured ones by 0.5 eV on average, and was about as often too wide as too narrow.", "r²SCAN+U can choose the wrong magnetic order, or give one to a crystal that really has none.", "With a U, an order of the d orbitals can distort a crystal far more than it really does."], "caution": "Some of these results are doubtful; see the notes after them.", "values": {"conductivity_W_per_m_K": 5.8, "conductivity_by_axis_W_per_m_K": {"a": 5.9, "b": 5.9, "c": 5.8}, "isotopically_pure_conductivity_W_per_m_K": 5.8, "conductivity_in_100_nm_grains_W_per_m_K": 4.1, "conductivity_by_axis_within_one_100_nm_grain_W_per_m_K": {"a": 4.2, "b": 4.2, "c": 4.1}, "frequency_below_which_heat_is_carried_in_100_nm_grains_cm-1": {"50%": 92, "90%": 324}, "percent_of_heat_by_the_lowest_three_branches_in_100_nm_grains": 72, "lattice_thermal_diffusivity_mm2_per_s": 1.6, "isochoric_heat_capacity_MJ_per_m3_K": 3.66, "heat_carriers": {"median_free_path_nm": 43, "median_speed_km_per_s": 4.6, "median_lifetime_ps": 8.0, "percent_of_heat_capacity_that_carries_half_the_heat": 0.3}, "frequency_below_which_heat_is_carried_cm-1": {"50%": 79, "90%": 236}, "percent_of_heat_by_frequency_cm-1": {"0 to 50": 22, "50 to 100": 47, "100 to 150": 17, "150 to 200": 2, "200 to 250": 3, "250 to 300": 2, "300 to 350": 2, "350 to 400": 1, "400 to 450": 0, "over 450": 5}, "percent_of_heat_by_branch": {"1": 30, "2": 28, "3": 23, "4": 2, "5": 2, "6": 1, "7 to 144": 14}, "modes_that_carry_the_most_heat": [{"branch": 3, "at": "q = (0, 0, 1/5)", "equivalent_wavevectors": 2, "frequency_cm-1": 73, "speed_km_per_s": 7.1, "lifetime_ps": 15, "percent_of_heat": 3.8}, {"branch": 1, "at": "q = (0, 1/5, 0)", "equivalent_wavevectors": 2, "frequency_cm-1": 38, "speed_km_per_s": 4.8, "lifetime_ps": 34, "percent_of_heat": 3.6}, {"branch": 1, "at": "q = (1/3, 0, −1/5)", "equivalent_wavevectors": 2, "frequency_cm-1": 45, "speed_km_per_s": 4.9, "lifetime_ps": 28, "percent_of_heat": 3.3}, {"branch": 3, "at": "q = (0, 1/5, 0)", "equivalent_wavevectors": 2, "frequency_cm-1": 73, "speed_km_per_s": 8.9, "lifetime_ps": 9.2, "percent_of_heat": 3.3}, {"branch": 1, "at": "q = (1/3, 1/5, −1/5)", "equivalent_wavevectors": 4, "frequency_cm-1": 57, "speed_km_per_s": 4.5, "lifetime_ps": 17, "percent_of_heat": 2.9}, {"branch": 3, "at": "q = (1/3, 0, −1/5)", "equivalent_wavevectors": 2, "frequency_cm-1": 76, "speed_km_per_s": 8.6, "lifetime_ps": 8.0, "percent_of_heat": 2.8}, {"branch": 2, "at": "q = (0, 1/5, 0)", "equivalent_wavevectors": 2, "frequency_cm-1": 44, "speed_km_per_s": 5.5, "lifetime_ps": 20, "percent_of_heat": 2.8}, {"branch": 3, "at": "q = (1/3, 0, 0)", "equivalent_wavevectors": 2, "frequency_cm-1": 81, "speed_km_per_s": 8.0, "lifetime_ps": 8.4, "percent_of_heat": 2.7}], "heat_capacity_weighted_anharmonic_linewidth_percent_of_frequency": 1.7, "cubic_forces_at_classical_thermal_displacements_percent_of_harmonic": 15, "four_phonon_percent_of_heat_carrying_phonons_scattering": 5, "tunnelling_percent_of_conductivity": 19}, "structure": {"cell": {"a": 14.727, "b": 8.488, "c": 8.597, "beta": 125.33}, "sites": [["Fe", "4a", 0, 0.0562, 0], ["Fe", "4a", 0.0004, 0.4402, 0.0105], ["Fe", "4a", 0.3102, 0.2516, 0.5114], ["B", "4a", 0.0102, 0.2532, 0.7166], ["B", "4a", 0.1507, 0.2486, 0.6515], ["B", "4a", 0.185, 0.2518, 0.0563], ["B", "4a", 0.2545, 0.0016, 0.7184], ["B", "4a", 0.2553, 0.492, 0.7172], ["B", "4a", 0.3361, 0.0962, 0.0549], ["B", "4a", 0.3364, 0.4026, 0.0518], ["O", "4a", 0.0714, 0.3323, 0.6506], ["O", "4a", 0.082, 0.1743, 0.9032], ["O", "4a", 0.1457, 0.0865, 0.6447], ["O", "4a", 0.1627, 0.4115, 0.0766], ["O", "4a", 0.2317, 0.163, 0.2306], ["O", "4a", 0.2315, 0.3256, 0.6499], ["O", "4a", 0.2696, 0.251, 0.0059], ["O", "4a", 0.2746, 0.485, 0.4016], ["O", "4a", 0.2794, 0.0273, 0.58], ["O", "4a", 0.3472, 0.0566, 0.9037], ["O", "4a", 0.359, 0.4662, 0.2321], ["O", "4a", 0.4407, 0.3707, 0.0769], ["O", "4a", 0.445, 0.1271, 0.23], ["O", "4a", 0.4658, 0.2666, 0.5798]], "relaxed_in": "r²SCAN+U (U = 2.5 eV on Fe)", "starting_structure": "a guess, made by putting other elements into another crystal's structure, and relaxing or resizing it with learned potentials"}, "ground_state": {"method": "r²SCAN+U", "program": "dft", "energy_above_hull_meV_per_atom": 0, "magnetic_order": "ferrimagnetic"}, "notes_on_the_results": {"notes": ["Those differ slightly, which adds to the error of any difference between the runs, and can by itself fail a check.", "The conductivity would be 5% higher without four-phonon scattering, and unchanged in the relaxation-time approximation.", "Our own correction for the longest sound waves, which phono3py's mesh samples poorly, gives 18% of the conductivity.", "The grains' walls are taken to scatter every phonon. The conductivity in grains includes 1.1 W/(m K) of tunnelling, which was calculated again with the walls' scattering added to the modes' widths. The values by axis within one grain include tunnelling.", "Tunnelling isn't calculated again for the mean values without four-phonon scattering and with one isotope of each element, but is held at 1.1 W/(m K).", "By the fitted force constants, the lowest optical mode at Γ is 121 cm⁻¹, with 78% of its kinetic energy on Fe (55% on Fe3 and 12% on Fe2) and 19% on O; and the lowest mode of the waves that double the cell, at q = (0, 0, 1/2), is 95 cm⁻¹, with 55% of its kinetic energy on Fe (24% on Fe2 and 20% on Fe3) and 35% on O. A mode can be low because its atoms are heavy, so these shares needn't show which atom is held most loosely.", "A separate calculation of its harmonic spectrum, by frozen waves, found no imaginary mode at its own wavevectors.", "The remaining notes are on the crystal's structure and ground state.", "The crystal's relaxation began in space group R3c with 48 atoms in the primitive cell, and didn't keep that symmetry.", "Against the structure on which the magnetic orders were first compared, the lowest one's relaxation shifts atoms by up to 0.16 Å."]}, "run_times": {"this_property": ["Drawing of randomly displaced supercells: 19 s on 4 vCPUs (Intel Xeon).", "r²SCAN+U single point, 135 runs (spin-polarised): from 37 s (144 atoms, 4 k-points) to 16 min (240 atoms, 4 k-points) on 16 vCPUs, summing to 6.0 h.", "r²SCAN+U single point, 11 runs (4 k-points, spin-polarised): from 11 min (192 atoms) to 50 min (240 atoms) on 16 vCPUs, summing to 4.8 h.", "PBEsol+U single point, 3 runs (48 atoms, spin-polarised): from 21 s (3×3×3 k-mesh) to 56 s (108 k-points) on 16 vCPUs, summing to 1.7 min.", "PBEsol+U search for the lowest filling of the orbitals (48 atoms, 9 k-points, spin-polarised, light settings): 7.1 min on 4 vCPUs (Intel Xeon).", "PBEsol+U relaxation (48 atoms, 3×3×3 k-mesh, spin-polarised, 8 steps): 41 s on 16 vCPUs (AMD EPYC).", "PBEsol+U single point with band energies, 2 runs (48 atoms, 108 k-points, spin-polarised): 70 s (bands at 28 k-points) and 2.8 min (bands at 74 k-points) on 16 vCPUs.", "PBEsol+U DFPT permittivity and Born charges with their ground state (48 atoms, 48 k-points, further k-points of its own for the field's response, spin-polarised): 5.3 min on 16 vCPUs (AMD EPYC).", "phono3py and FourPhonon, phonon Boltzmann transport with three-phonon scattering and randomly sampled four-phonon processes, after a fit of force constants to given forces (48 atoms, 150 three-phonon q-points): 1.7 h on 16 vCPUs (Intel Xeon).", "Together these used 203 vCPU-hours."]}}